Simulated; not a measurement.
{"formula": "HoSe", "space_group": "Fm-3m", "property": "surface energy and work function", "of": {"face": "(1 0 0)", "termination": "HoSe, with HoSe at 2.85 Å beneath it as cut"}, "method": {"name": "r²SCAN on a slab", "program": "our DFT code", "known_error": "In our r²SCAN tests, work functions were 0.2 eV too low on average and up to 0.7 (37 faces of 16 crystals), and five elements' mean surface energies within 21% of measurement; compounds' are untested."}, "notes": ["The surface stress is rough: in our test on one face of a metal, it went from 0.8 to 1.9 N/m with the mesh and the thickness.", "The cut breaks 12.3 Ho–Se (2.85 Å) bonds per nm², for the two new faces together.", "The slab is bare and stoichiometric. A learned potential (PET-OMat) chose its cut and starting positions, from which r²SCAN relaxed it. A reconstruction may have been missed, and no other thickness was tried.", "The remaining notes are on the crystal's structure and ground state.", "A real form can lie above another if it is made at high pressure or temperature. DFT can also misrank two forms, as r²SCAN puts rutile above anatase, and hcp Co above bcc.", "Ho is calculated as trivalent, with its 4f electrons held in the core, so their moment and levels are left out. Its PAW file is pslibrary's, regenerated with an added f projector that was set by agreement with VASP."], "caution": "The crystal's structure or ground state is in some doubt; see the notes after the results.", "values": {"surface_energy_J_per_m2": 0.48, "work_function_eV": 2.75, "tensile_surface_stress_averaged_over_directions_N_per_m": 2.7, "outer_atoms_move_out_from_slab_middle_A": {"Ho": -0.2, "Se": 0.33}}, "structure": {"cell": {"a": 5.701}, "sites": [["Ho", "4a", 0, 0, 0], ["Se", "4b", 0.5, 0.5, 0.5]], "relaxed_in": "r²SCAN", "starting_structure": "a measured one from the Crystallography Open Database", "slab": {"atoms": 10, "thickness_A": 14.3, "surface_cell": {"a": 4.03, "b": 4.03, "gamma": 90.0}}}, "ground_state": {"method": "r²SCAN", "program": "our DFT code", "energy_above_hull_meV_per_atom": 7, "magnetic_order_without_4f_moments": "none"}, "notes_on_the_results": {"notes": ["The remaining notes are on the crystal's structure and ground state.", "The crystal lies 7 meV per atom above another structure of this formula, one from OQMD in space group P6_3/mmc."]}, "run_times": {"this_property": ["The learned potential PET-OMat, first guess at the structure, which DFT may not use (2 atoms): 8 s on 4 vCPUs (Intel Xeon).", "The learned potential PET-OMat, screening and relaxations of candidate slabs, 3 runs (at most 112 atoms): from 22 s (1 face) to 43 s (7 faces) on 16 vCPUs, summing to 99 s.", "Our DFT code, r²SCAN relaxation in a fixed cell, 5 runs (cell with vacuum): from 11 s (10 atoms, 81 k-points, 5 steps) to 61 s (32 atoms, 35 k-points, 7 steps) on 16 vCPUs (AMD EPYC), summing to 2.6 min.", "Our DFT code, r²SCAN single point, 7 runs: from 25 s (2 atoms, 4,508 k-points) to 68 s (4 atoms, 2,240 k-points) on 4 vCPUs (AMD EPYC), summing to 5.1 min.", "Our DFT code, r²SCAN single point, 3 runs (cell with vacuum): from 26 s (16 atoms, 140 k-points) to 56 s (32 atoms, 70 k-points) on 16 vCPUs, summing to 1.9 min.", "Together these used 2.0 vCPU-hours.", "These runs were for 5 cuts of its faces together."]}}